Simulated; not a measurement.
{"formula": "Zr2CrSi2", "space_group": "P4/mbm", "property": "a calculation that gave no result", "of": {"calculation": "magnetocrystalline anisotropy", "settings": {"functional": "r2SCAN", "self-consistent": false}}, "method": {"name": "magnetocrystalline anisotropy, for the crystal as relaxed in r²SCAN", "program": "dft"}, "notes": ["The remaining notes are on the crystal's structure and ground state.", "r²SCAN puts the magnetic metals Cr, Fe and Co too low in energy beside many of their compounds, so one that has been made can seem unstable, most of all where that element is among its competing phases.", "r²SCAN can give a metal moments that are too large, or that the real one lacks, and can choose the wrong order."], "caution": "The crystal's structure or ground state is in some doubt; see the notes after the results.", "structure": {"cell": {"a": 6.568, "c": 3.971}, "sites": [["Zr", "4g", 0.1732, 0.6732, 0], ["Cr", "2b", 0, 0, 0.5], ["Si", "4h", 0.3694, 0.8694, 0.5]], "relaxed_in": "r²SCAN", "starting_structure": "a calculated one from the Alexandria database"}, "ground_state": {"method": "r²SCAN", "program": "dft", "energy_above_hull_meV_per_atom": 95, "magnetic_order": "antiferromagnetic"}, "notes_on_the_results": {"notes": ["The anisotropy is not settled, since the spins' response to spin–orbit coupling comes out unstable. An unstable response may be the method's fault, or the calculated collinear order may be no minimum.", "The remaining notes are on the crystal's structure and ground state.", "In its magnetic order, a distortion strains the crystal by up to 0.3%, which is averaged out in the structure that is given."]}, "run_times": {"this_calculation": ["r²SCAN single point with force-theorem magnetic anisotropy, stopped by an error, 3 runs (20 atoms, 108 k-points, spin-polarised): 1.9 to 2.2 min each on 16 vCPUs (Intel Xeon), summing to 6.1 min."]}}